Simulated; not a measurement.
{"formula": "ZrNbO4", "space_group": "Cmmm", "property": "electric field gradients and quadrupole couplings", "method": {"name": "r²SCAN", "program": "dft", "known_error": "In our tests on 74 crystals, none a known magnet or with a U, 83 quadrupole couplings lay typically 10% from the measured ones, but small ones can be far off, and in four salts with nearly degenerate d orbitals Fe's Mössbauer splittings were mostly 1.6 to 3 times too large."}, "notes": ["The gradients are for atoms at rest. Vzz is the tensor's principal value of largest size. A coupling is the size of eQVzz/h, for the isotope's tabulated quadrupole moment Q (Stone, IAEA, INDC(NDS)-0833, 2021). A site's number counts its element's sites in the structure's order.", "The gradients are those of the magnetic state, whose order, uneven filling of the orbitals or slight distortion can give a site a gradient or an asymmetry that the structure's symmetry forbids. Where it makes a site's atoms differ, the largest is given. An NQR line leaves out the hyperfine field of that order, which would split it.", "The remaining notes are on the crystal's structure and ground state.", "r²SCAN can choose the wrong magnetic order, or give one to a crystal that really has none."], "caution": "Some of these results are doubtful; see the notes after them.", "structure": {"cell": {"a": 6.793, "b": 6.861, "c": 3.2}, "sites": [["Zr", "2a", 0, 0, 0], ["Nb", "2c", 0.5, 0, 0.5], ["O", "4h", 0.1993, 0, 0.5], ["O", "4i", 0, 0.3077, 0]], "relaxed_in": "r²SCAN", "starting_structure": "a calculated one from the Alexandria database"}, "values": {"sites": {"Zr": {"Vzz_1e21_V_per_m2": 5.76, "asymmetry": 0.79, "isotope": "91Zr", "quadrupole_coupling_size_MHz": 24.5, "highest_NQR_line_MHz": 6.71}, "Nb": {"Vzz_1e21_V_per_m2": -6.73, "asymmetry": 0.81, "Vzz_axis": "at 55° to its shortest bond (to O)", "isotope": "93Nb", "quadrupole_coupling_size_MHz": 52.1, "highest_NQR_line_MHz": 8.2}, "O1": {"Vzz_1e21_V_per_m2": 1.92, "asymmetry": 0.92, "isotope": "17O", "quadrupole_coupling_size_MHz": 1.19, "highest_NQR_line_MHz": 0.318}, "O2": {"Vzz_1e21_V_per_m2": -1.4, "asymmetry": 0.13, "isotope": "17O", "quadrupole_coupling_size_MHz": 0.864, "highest_NQR_line_MHz": 0.258}}}, "ground_state": {"method": "r²SCAN", "program": "dft", "energy_above_hull_meV_per_atom": 105, "magnetic_order": "antiferromagnetic"}, "notes_on_the_results": {"notes": ["By Löwdin's projections, Nb's d orbitals hold 3.16 electrons, and dxy + dx²−y² − (dxz + dyz)/2 − dz² is −0.46, with z along the axis of Vzz. These counts move charge from anions to cations, so they compare only between sites with like neighbours, and to about 0.03 electron. A positive imbalance makes Vzz more positive, but uneven p orbitals, which aren't counted, often outweigh it.", "Where the asymmetry is near 1, Vzz's sign and axis say little.", "The remaining notes are on the crystal's structure and ground state.", "Another structure of this formula, one from the Materials Project in space group C2/c, lies 26 meV per atom below the crystal.", "In its magnetic order, a distortion strains the crystal by up to 0.8% and shifts atoms by up to 0.05 Å, which is averaged out in the structure that is given.", "Without a U, the gap in r²SCAN of a compound with moments on an open d shell can be several times too narrow."]}, "run_times": {"this_property": ["r²SCAN single point with electric field gradients (12 atoms, 576 k-points, spin-polarised): 35 s on 16 vCPUs (Intel Xeon).", "r²SCAN single point (12 atoms, 576 k-points, spin-polarised): 16 s on 16 vCPUs (AMD EPYC).", "Together these used 14 vCPU-minutes."]}}